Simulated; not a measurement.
{"formula": "BaAu4Zn6", "space_group": "P-6m2", "property": "Bader charges", "method": {"name": "r²SCAN, with Bader's analysis of the density", "program": "our DFT code", "known_error": "In our tests on over 100 crystals, our DFT code's and VASP's mean charges of an element differed by 0.01 e in the median, and by about 0.3 e at most, in perchlorates, where our DFT code's match a calculation with all the electrons."}, "notes": ["Sites are numbered by element in the order of the structure's list, and are given only where an element's atoms differ by 0.05 e or more.", "A Bader charge is not an oxidation state: in a salt it's usually smaller, and in an alloy it also counts how the atoms share the space.", "Our own script averages the atoms' charges, and gives any maximum of the density on a bond between two like atoms of a non-metal or metalloid to those atoms.", "Electrons between the atoms, as in an electride, count as an atom's unless the density has a maximum there.", "The values leave out spin–orbit coupling."], "structure": {"cell": {"a": 7.378, "c": 4.359}, "sites": [["Ba", "1a", 0, 0, 0], ["Au", "1c", "1/3", "2/3", 0], ["Au", "3k", 0.7986, 0.2014, 0.5], ["Zn", "3j", 0.5398, 0.4602, 0], ["Zn", "3k", 0.2099, 0.7901, 0.5]], "relaxed_in": "r²SCAN", "starting_structure": "a calculated one from the Alexandria database"}, "values": {"mean_charges_e": {"Ba": 1.31, "Au": -0.91, "Zn": 0.39}, "charges_of_unlike_sites_e": {"Au1": -1.06, "Au2": -0.86}, "mean_basin_volumes_Å3": {"Ba": 24.7, "Au": 23.8, "Zn": 14.3}}, "ground_state": {"method": "r²SCAN", "program": "our DFT code", "energy_above_hull_meV_per_atom": 45, "magnetic_order": "none"}, "run_times": {"this_property": ["Our DFT code, r²SCAN single point with Bader charges (11 atoms, 588 k-points): 50 s on 4 vCPUs (AMD EPYC)."]}}